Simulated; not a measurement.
{"material": "amorphous SiZrO₄ on GaN", "family": "amorphous insulators on GaN and silicon carbide", "design": {"channel": "GaN", "host": "Zr", "guest": "Si", "share": 0.5, "nitrogen": 0}, "what": "one periodic stack of amorphous SiZrO₄ and GaN(0001), with two interfaces", "formula": "Ga120Zr19H18N120O85Si19", "method": "Quenched from the melt with the learned potential PET-MAD, and partly relaxed in r²SCAN with the channel's inner planes held. The barriers use this stack's line-up, HSE06 edges for the channel, and dielectric-dependent PBE0 edges for the vibrating glass. The channel is two mirrored halves, whose backs are capped with hydrogen and face each other across a gap.", "check_against_measurements": {"summary": "Barriers for holes were compared with 18 photoemission values from three groups, mostly of simple oxides on GaN. A change of insulator within one group's values was 0.63 eV off, against 1.03 eV for predicting no change, but among the metal oxides alone it was hardly better than predicting no change. Barriers for electrons failed the same check (1.6 eV off, no better than no change), and oxynitrides, the interface's own dipole and the other properties are unchecked.", "properties": {"barrier for holes": {"bar": "missed, with an error in a change of 0.63 eV, where 0.5 was allowed and predicting no change gives 1.03", "least_change_taken_as_resolved": "0.65 eV"}}, "failed": {"barrier for electrons": "an error in a change of 1.63 eV, against a bar of 0.50 and 1.60 for predicting no change"}}, "known_limit": "Against 12 measured cases on GaN and SiC, ten of this method's conduction edges were within about 0.8 eV, as often high as low. MgO's was about 3 eV too low, and that of an oxide of Al and Ti 1.5 eV too high. So a change in the barrier for electrons between insulators was no better than predicting none.", "caveats": ["By our own rule, a cell is partly crystallised if its cations' strongest Bragg peak is over half a perfect crystal's. Glassy ones have 0.15 to 0.4 of it, and some lie between.", "The hybrid's gaps of these glasses can miss those of real films by about 2 eV either way. Silica's is 9.9 eV against a measured 8.9 (Afanas'ev and Stesmans, 2000), and MgO's barriers on GaN are 2.3 eV for holes and 0.1 for electrons, against a measured 1.2 and 2.8 (Supardan and colleagues, 2019)."], "against_photoemission": "This very pair wasn't compared. In the check's SiO₂ on GaN, the barrier for holes is within 0.1 eV of the median of 2 series of measurements (whose values span 1.2 eV). In the check's ZrO₂ on GaN, the insulator's conduction edge over the channel's valence edge is 0.32 eV below one group's measured value, and the barrier for holes is 0.75 eV above one group's measured value. This design may miss by another amount.", "quench_ps": 13.8, "partly_crystallised": false, "strongest_bragg_peak_of_the_cations": 0.207, "barriers_ev": {"electrons": 2.234, "holes": 1.92}, "r2scan_gap_at_one_k_point_ev": 2.417, "largest_force_left_ev_angstrom": 0.049, "structure_from_learned_potential": {"lattice_angstrom": [[9.567, 5.524, 0.0], [-9.567, 5.524, 0.0], [0.0, 0.0, 47.022]], "sites_fractional": [["Ga", 0.9997, 0.4989, 0.593], ["Ga", 0.1669, 0.8338, 0.5972], ["Ga", 0.9939, 0.9934, 0.5973], ["Ga", 0.1601, 0.3302, 0.5974], ["Ga", 0.3304, 0.6669, 0.5969], ["Ga", 0.3264, 0.1611, 0.5969], ["Ga", 0.5006, 0.5002, 0.59], ["Ga", 0.6648, 0.8296, 0.5975], ["Ga", 0.4997, 0.0023, 0.5983], ["Ga", 0.6698, 0.334, 0.5967], ["Ga", 0.8402, 0.6699, 0.5961], ["Ga", 0.826, 0.1641, 0.5988], ["N", 0.1656, 0.6673, 0.582], ["N", 0.3335, 0.9993, 0.5832], ["N", 0.1603, 0.1647, 0.5837], ["N", 0.3319, 0.4981, 0.5832], ["N", 0.4981, 0.8323, 0.5841], ["N", 0.4983, 0.3305, 0.5841], ["N", 0.6704, 0.6649, 0.5825], ["N", 0.828, 0.9983, 0.5839], ["N", 0.6638, 0.1674, 0.5827], ["N", 0.8336, 0.5008, 0.5818], ["N", 0.0019, 0.8328, 0.5816], ["N", 0.9937, 0.3282, 0.5826], ["Ga", 0.1667, 0.6678, 0.5411], ["Ga", 0.3337, 0.9993, 0.542], ["Ga", 0.1652, 0.166, 0.5421], ["Ga", 0.3313, 0.4997, 0.5411], ["Ga", 0.4999, 0.8339, 0.5423], ["Ga", 0.4999, 0.331, 0.5412], ["Ga", 0.6692, 0.6684, 0.5407], ["Ga", 0.833, 0.0004, 0.5423], ["Ga", 0.6667, 0.1663, 0.5419], ["Ga", 0.8332, 0.5003, 0.5409], ["Ga", 0.0009, 0.8335, 0.5412], ["Ga", 0.9982, 0.3314, 0.5414], ["N", 0.0, 0.5, 0.5279], ["N", 0.1667, 0.8333, 0.5279], ["N", 0.0, 0.0, 0.5279], ["N", 0.1667, 0.3333, 0.5279], ["N", 0.3333, 0.6667, 0.5279], ["N", 0.3333, 0.1667, 0.5279], ["N", 0.5, 0.5, 0.5279], ["N", 0.6667, 0.8333, 0.5279], ["N", 0.5, 0.0, 0.5279], ["N", 0.6667, 0.3333, 0.5279], ["N", 0.8333, 0.6667, 0.5279], ["N", 0.8333, 0.1667, 0.5279], ["Ga", 0.0, 0.5, 0.4862], ["Ga", 0.1667, 0.8333, 0.4862], ["Ga", 0.0, 0.0, 0.4862], ["Ga", 0.1667, 0.3333, 0.4862], ["Ga", 0.3333, 0.6667, 0.4862], ["Ga", 0.3333, 0.1667, 0.4862], ["Ga", 0.5, 0.5, 0.4862], ["Ga", 0.6667, 0.8333, 0.4862], ["Ga", 0.5, 0.0, 0.4862], ["Ga", 0.6667, 0.3333, 0.4862], ["Ga", 0.8333, 0.6667, 0.4862], ["Ga", 0.8333, 0.1667, 0.4862], ["N", 0.1667, 0.6667, 0.4726], ["N", 0.3333, 1.0, 0.4726], ["N", 0.1667, 0.1667, 0.4726], ["N", 0.3333, 0.5, 0.4726], ["N", 0.5, 0.8333, 0.4726], ["N", 0.5, 0.3333, 0.4726], ["N", 0.6667, 0.6667, 0.4726], ["N", 0.8333, 1.0, 0.4726], ["N", 0.6667, 0.1667, 0.4726], ["N", 0.8333, 0.5, 0.4726], ["N", 0.0, 0.8333, 0.4726], ["N", 1.0, 0.3333, 0.4726], ["Ga", 0.1667, 0.6667, 0.431], ["Ga", 0.3333, 1.0, 0.431], ["Ga", 0.1667, 0.1667, 0.431], ["Ga", 0.3333, 0.5, 0.431], ["Ga", 0.5, 0.8333, 0.431], ["Ga", 0.5, 0.3333, 0.431], ["Ga", 0.6667, 0.6667, 0.431], ["Ga", 0.8333, 1.0, 0.431], ["Ga", 0.6667, 0.1667, 0.431], ["Ga", 0.8333, 0.5, 0.431], ["Ga", 0.0, 0.8333, 0.431], ["Ga", 1.0, 0.3333, 0.431], ["N", 0.0, 0.5, 0.4174], ["N", 0.1667, 0.8333, 0.4174], ["N", 0.0, 0.0, 0.4174], ["N", 0.1667, 0.3333, 0.4174], ["N", 0.3333, 0.6667, 0.4174], ["N", 0.3333, 0.1667, 0.4174], ["N", 0.5, 0.5, 0.4174], ["N", 0.6667, 0.8333, 0.4174], ["N", 0.5, 0.0, 0.4174], ["N", 0.6667, 0.3333, 0.4174], ["N", 0.8333, 0.6667, 0.4174], ["N", 0.8333, 0.1667, 0.4174], ["Ga", 0.0, 0.5, 0.3758], ["Ga", 0.1667, 0.8333, 0.3758], ["Ga", 0.0, 0.0, 0.3758], ["Ga", 0.1667, 0.3333, 0.3758], ["Ga", 0.3333, 0.6667, 0.3758], ["Ga", 0.3333, 0.1667, 0.3758], ["Ga", 0.5, 0.5, 0.3758], ["Ga", 0.6667, 0.8333, 0.3758], ["Ga", 0.5, 0.0, 0.3758], ["Ga", 0.6667, 0.3333, 0.3758], ["Ga", 0.8333, 0.6667, 0.3758], ["Ga", 0.8333, 0.1667, 0.3758], ["N", 0.1667, 0.6667, 0.3621], ["N", 0.3333, 1.0, 0.3621], ["N", 0.1667, 0.1667, 0.3621], ["N", 0.3333, 0.5, 0.3621], ["N", 0.5, 0.8333, 0.3621], ["N", 0.5, 0.3333, 0.3621], ["N", 0.6667, 0.6667, 0.3621], ["N", 0.8333, 1.0, 0.3621], ["N", 0.6667, 0.1667, 0.3621], ["N", 0.8333, 0.5, 0.3621], ["N", 0.0, 0.8333, 0.3621], ["N", 1.0, 0.3333, 0.3621], ["H", 0.3333, 1.0, 0.3405], ["H", 0.1667, 0.1667, 0.3405], ["H", 0.3333, 0.5, 0.3405], ["H", 0.5, 0.8333, 0.3405], ["H", 0.6667, 0.6667, 0.3405], ["H", 0.6667, 0.1667, 0.3405], ["H", 0.8333, 0.5, 0.3405], ["H", 0.0, 0.8333, 0.3405], ["H", 1.0, 0.3333, 0.3405], ["Ga", 0.0031, 0.4999, 0.0013], ["Ga", 0.1679, 0.8353, 0.001], ["Ga", 0.0062, 0.0043, 0.998], ["Ga", 0.1642, 0.3321, 0.0012], ["Ga", 0.3346, 0.6746, 0.9997], ["Ga", 0.3343, 0.167, 0.0006], ["Ga", 0.4956, 0.5, 0.0021], ["Ga", 0.6717, 0.834, 0.9986], ["Ga", 0.5029, 0.0052, 0.0017], ["Ga", 0.6686, 0.3408, 0.9988], ["Ga", 0.8375, 0.6668, 0.0011], ["Ga", 0.8333, 0.1713, 0.0009], ["N", 0.1687, 0.6691, 0.014], ["N", 0.3347, 0.0001, 0.0147], ["N", 0.1674, 0.1668, 0.0142], ["N", 0.3281, 0.5043, 0.0141], ["N", 0.5057, 0.8362, 0.013], ["N", 0.5011, 0.3351, 0.0136], ["N", 0.6692, 0.6672, 0.0136], ["N", 0.8362, 0.0027, 0.0116], ["N", 0.6692, 0.1749, 0.014], ["N", 0.8362, 0.5014, 0.0139], ["N", 0.001, 0.8357, 0.0136], ["N", 0.998, 0.3323, 0.0157], ["Ga", 0.1672, 0.6669, 0.0554], ["Ga", 0.3334, 0.0, 0.0556], ["Ga", 0.1663, 0.1662, 0.0552], ["Ga", 0.3317, 0.5005, 0.0554], ["Ga", 0.501, 0.8334, 0.0549], ["Ga", 0.5004, 0.333, 0.0551], ["Ga", 0.6674, 0.6672, 0.0551], ["Ga", 0.8342, 0.0004, 0.0543], ["Ga", 0.6676, 0.1686, 0.0553], ["Ga", 0.8335, 0.4997, 0.0553], ["Ga", 0.0003, 0.8341, 0.0551], ["Ga", 0.9997, 0.333, 0.056], ["N", 0.0, 0.5, 0.0688], ["N", 0.1667, 0.8333, 0.0688], ["N", 0.0, 0.0, 0.0688], ["N", 0.1667, 0.3333, 0.0688], ["N", 0.3333, 0.6667, 0.0688], ["N", 0.3333, 0.1667, 0.0688], ["N", 0.5, 0.5, 0.0688], ["N", 0.6667, 0.8333, 0.0688], ["N", 0.5, 0.0, 0.0688], ["N", 0.6667, 0.3333, 0.0688], ["N", 0.8333, 0.6667, 0.0688], ["N", 0.8333, 0.1667, 0.0688], ["Ga", 0.0, 0.5, 0.1105], ["Ga", 0.1667, 0.8333, 0.1105], ["Ga", 0.0, 0.0, 0.1105], ["Ga", 0.1667, 0.3333, 0.1105], ["Ga", 0.3333, 0.6667, 0.1105], ["Ga", 0.3333, 0.1667, 0.1105], ["Ga", 0.5, 0.5, 0.1105], ["Ga", 0.6667, 0.8333, 0.1105], ["Ga", 0.5, 0.0, 0.1105], ["Ga", 0.6667, 0.3333, 0.1105], ["Ga", 0.8333, 0.6667, 0.1105], ["Ga", 0.8333, 0.1667, 0.1105], ["N", 0.1667, 0.6667, 0.1241], ["N", 0.3333, 1.0, 0.1241], ["N", 0.1667, 0.1667, 0.1241], ["N", 0.3333, 0.5, 0.1241], ["N", 0.5, 0.8333, 0.1241], ["N", 0.5, 0.3333, 0.1241], ["N", 0.6667, 0.6667, 0.1241], ["N", 0.8333, 1.0, 0.1241], ["N", 0.6667, 0.1667, 0.1241], ["N", 0.8333, 0.5, 0.1241], ["N", 0.0, 0.8333, 0.1241], ["N", 1.0, 0.3333, 0.1241], ["Ga", 0.1667, 0.6667, 0.1657], ["Ga", 0.3333, 1.0, 0.1657], ["Ga", 0.1667, 0.1667, 0.1657], ["Ga", 0.3333, 0.5, 0.1657], ["Ga", 0.5, 0.8333, 0.1657], ["Ga", 0.5, 0.3333, 0.1657], ["Ga", 0.6667, 0.6667, 0.1657], ["Ga", 0.8333, 1.0, 0.1657], ["Ga", 0.6667, 0.1667, 0.1657], ["Ga", 0.8333, 0.5, 0.1657], ["Ga", 0.0, 0.8333, 0.1657], ["Ga", 1.0, 0.3333, 0.1657], ["N", 0.0, 0.5, 0.1793], ["N", 0.1667, 0.8333, 0.1793], ["N", 0.0, 0.0, 0.1793], ["N", 0.1667, 0.3333, 0.1793], ["N", 0.3333, 0.6667, 0.1793], ["N", 0.3333, 0.1667, 0.1793], ["N", 0.5, 0.5, 0.1793], ["N", 0.6667, 0.8333, 0.1793], ["N", 0.5, 0.0, 0.1793], ["N", 0.6667, 0.3333, 0.1793], ["N", 0.8333, 0.6667, 0.1793], ["N", 0.8333, 0.1667, 0.1793], ["Ga", 0.0, 0.5, 0.2209], ["Ga", 0.1667, 0.8333, 0.2209], ["Ga", 0.0, 0.0, 0.2209], ["Ga", 0.1667, 0.3333, 0.2209], ["Ga", 0.3333, 0.6667, 0.2209], ["Ga", 0.3333, 0.1667, 0.2209], ["Ga", 0.5, 0.5, 0.2209], ["Ga", 0.6667, 0.8333, 0.2209], ["Ga", 0.5, 0.0, 0.2209], ["Ga", 0.6667, 0.3333, 0.2209], ["Ga", 0.8333, 0.6667, 0.2209], ["Ga", 0.8333, 0.1667, 0.2209], ["N", 0.1667, 0.6667, 0.2345], ["N", 0.3333, 1.0, 0.2345], ["N", 0.1667, 0.1667, 0.2345], ["N", 0.3333, 0.5, 0.2345], ["N", 0.5, 0.8333, 0.2345], ["N", 0.5, 0.3333, 0.2345], ["N", 0.6667, 0.6667, 0.2345], ["N", 0.8333, 1.0, 0.2345], ["N", 0.6667, 0.1667, 0.2345], ["N", 0.8333, 0.5, 0.2345], ["N", 0.0, 0.8333, 0.2345], ["N", 1.0, 0.3333, 0.2345], ["H", 0.3333, 1.0, 0.2562], ["H", 0.1667, 0.1667, 0.2562], ["H", 0.3333, 0.5, 0.2562], ["H", 0.5, 0.8333, 0.2562], ["H", 0.6667, 0.6667, 0.2562], ["H", 0.6667, 0.1667, 0.2562], ["H", 0.8333, 0.5, 0.2562], ["H", 0.0, 0.8333, 0.2562], ["H", 1.0, 0.3333, 0.2562], ["O", 0.6568, 0.1884, 0.6823], ["O", 0.3248, 0.1669, 0.8149], ["O", 0.6549, 0.9628, 0.6764], ["Si", 0.9849, 0.0404, 0.6977], ["O", 0.0072, 0.0811, 0.865], ["O", 0.4799, 0.3581, 0.8794], ["Zr", 0.5084, 0.1585, 0.7173], ["Si", 0.2709, 0.8, 0.9399], ["O", 0.9293, 0.148, 0.6979], ["Zr", 0.6534, 0.7861, 0.6733], ["O", 0.5216, 0.3635, 0.7205], ["O", 0.3324, 0.9451, 0.9222], ["Si", 0.8696, 0.5186, 0.88], ["Si", 0.027, 0.0079, 0.7616], ["O", 0.4588, 0.5092, 0.965], ["O", 0.882, 0.8649, 0.7656], ["O", 0.7695, 0.6109, 0.7469], ["Si", 0.745, 0.5157, 0.9397], ["Zr", 0.9847, 0.8865, 0.8648], ["Zr", 0.3237, 0.0136, 0.8394], ["O", 0.3088, 0.9554, 0.736], ["O", 0.6081, 0.4157, 0.81], ["O", 0.867, 0.5221, 0.6809], ["Si", 0.9071, 0.1653, 0.7874], ["O", 0.9835, 0.2935, 0.8104], ["Si", 0.3073, 0.014, 0.768], ["O", 0.3615, 0.7341, 0.9582], ["O", 0.0039, 0.9672, 0.9589], ["O", 0.6418, 0.5946, 0.69], ["O", 0.3258, 0.5087, 0.9127], ["O", 0.2926, 0.5792, 0.8567], ["Zr", 0.8545, 0.8165, 0.934], ["O", 0.1468, 0.9775, 0.7736], ["Si", 0.3304, 0.7146, 0.8346], ["O", 0.7956, 0.155, 0.637], ["O", 0.5378, 0.724, 0.8969], ["O", 0.103, 0.8578, 0.8318], ["O", 0.9958, 0.4947, 0.6353], ["O", 0.1053, 0.7252, 0.7554], ["O", 0.3003, 0.4952, 0.7243], ["O", 0.1145, 0.0636, 0.6761], ["O", 0.9984, 0.4993, 0.8706], ["O", 0.6569, 0.9201, 0.857], ["O", 0.0201, 0.4778, 0.9635], ["O", 0.8295, 0.8192, 0.8355], ["Zr", 0.7296, 0.5932, 0.8321], ["Zr", 0.784, 0.1753, 0.7196], ["Si", 0.6658, 0.8829, 0.8892], ["O", 0.2731, 0.7262, 0.7157], ["O", 0.461, 0.7529, 0.8149], ["O", 0.594, 0.0468, 0.7312], ["Zr", 0.6706, 0.8481, 0.8195], ["O", 0.2785, 0.6334, 0.6338], ["Si", 0.1818, 0.7967, 0.7251], ["O", 0.6808, 0.8121, 0.9586], ["O", 0.1096, 0.2917, 0.9643], ["O", 0.1842, 0.6206, 0.8143], ["O", 0.3672, 0.1148, 0.6873], ["O", 0.6058, 0.2411, 0.9062], ["O", 0.3297, 0.8387, 0.851], ["O", 0.8375, 0.2056, 0.9601], ["Si", 0.2877, 0.6025, 0.7024], ["Zr", 0.4928, 0.6547, 0.9397], ["O", 0.1363, 0.3561, 0.6349], ["O", 0.3197, 0.9266, 0.7947], ["Zr", 0.6534, 0.1373, 0.9339], ["O", 0.3117, 0.1447, 0.963], ["O", 0.6314, 0.7602, 0.6335], ["O", 0.67, 0.6783, 0.7937], ["O", 0.0873, 0.8046, 0.7005], ["Si", 0.1474, 0.4971, 0.6469], ["O", 0.8753, 0.2128, 0.7576], ["Zr", 0.4369, 0.4658, 0.701], ["O", 0.9513, 0.9261, 0.6329], ["Zr", 0.4296, 0.3241, 0.7922], ["O", 0.3256, 0.3249, 0.6739], ["O", 0.7283, 0.3246, 0.7277], ["O", 0.0313, 0.1269, 0.7817], ["O", 0.1555, 0.5117, 0.681], ["O", 0.8917, 0.6601, 0.7971], ["O", 0.8475, 0.6521, 0.9608], ["Si", 0.6546, 0.0862, 0.6565], ["O", 0.5092, 0.1522, 0.8548], ["O", 0.1708, 0.8245, 0.962], ["O", 0.8818, 0.6587, 0.8658], ["O", 0.8678, 0.6477, 0.6354], ["O", 0.4401, 0.6566, 0.6862], ["Zr", 0.1503, 0.5104, 0.8972], ["O", 0.7712, 0.0289, 0.7998], ["Si", 0.8517, 0.4991, 0.6473], ["Zr", 0.1724, 0.4134, 0.824], ["O", 0.8431, 0.5088, 0.9141], ["O", 0.1866, 0.6745, 0.9172], ["O", 0.1564, 0.8357, 0.6358], ["O", 0.5737, 0.6118, 0.8474], ["O", 0.6805, 0.3732, 0.9588], ["O", 0.8049, 0.8709, 0.896], ["O", 0.6594, 0.9923, 0.9111], ["Zr", 0.7358, 0.4974, 0.7132], ["O", 0.0539, 0.0492, 0.7289], ["O", 0.6642, 0.5921, 0.925], ["O", 0.4238, 0.1761, 0.7622], ["O", 0.3026, 0.1506, 0.6344], ["O", 0.7246, 0.4101, 0.8626], ["O", 0.7108, 0.3736, 0.6346], ["Zr", 0.1075, 0.7468, 0.7978], ["O", 0.0077, 0.3413, 0.917], ["O", 0.2182, 0.06, 0.869], ["O", 0.1894, 0.1809, 0.9107], ["O", 0.5308, 0.0381, 0.9639], ["O", 0.5173, 0.0229, 0.6365], ["O", 0.8644, 0.8807, 0.6889], ["Si", 0.8024, 0.7032, 0.7746], ["Zr", 0.2017, 0.0276, 0.9326], ["Si", 0.1638, 0.1729, 0.8771], ["O", 0.3071, 0.4123, 0.7995], ["Si", 0.0006, 0.3322, 0.9512], ["O", 0.2256, 0.3306, 0.8619], ["Zr", 0.018, 0.8357, 0.66], ["Si", 0.2824, 0.1646, 0.6672], ["O", 0.0221, 0.862, 0.9089], ["Zr", 0.4349, 0.5087, 0.8773], ["Si", 0.5735, 0.2825, 0.8757]]}, "structure_after_r2scan": {"lattice_angstrom": [[9.567, 5.524, 0.0], [-9.567, 5.524, 0.0], [0.0, 0.0, 47.022]], "sites_fractional": [["Ga", 0.9999, 0.4988, 0.593], ["Ga", 0.1672, 0.8339, 0.5972], ["Ga", 0.994, 0.9934, 0.5974], ["Ga", 0.1604, 0.3306, 0.5974], ["Ga", 0.3307, 0.667, 0.5968], ["Ga", 0.3269, 0.1617, 0.5969], ["Ga", 0.5006, 0.5005, 0.5904], ["Ga", 0.6648, 0.8296, 0.5976], ["Ga", 0.5001, 0.0016, 0.5983], ["Ga", 0.6699, 0.3342, 0.5966], ["Ga", 0.8402, 0.6693, 0.5959], ["Ga", 0.8262, 0.1638, 0.5987], ["N", 0.1655, 0.6672, 0.5821], ["N", 0.334, 0.9997, 0.5834], ["N", 0.1608, 0.165, 0.5838], ["N", 0.3319, 0.4981, 0.5832], ["N", 0.4984, 0.832, 0.584], ["N", 0.4987, 0.3309, 0.5841], ["N", 0.6707, 0.6651, 0.5826], ["N", 0.8284, 0.9982, 0.5839], ["N", 0.664, 0.1674, 0.5828], ["N", 0.8341, 0.5008, 0.5817], ["N", 0.0019, 0.8326, 0.5817], ["N", 0.9937, 0.3283, 0.5827], ["Ga", 0.1667, 0.6679, 0.5411], ["Ga", 0.3337, 0.9993, 0.542], ["Ga", 0.1651, 0.166, 0.5422], ["Ga", 0.3313, 0.4998, 0.5411], ["Ga", 0.4999, 0.8339, 0.5423], ["Ga", 0.4999, 0.3311, 0.5413], ["Ga", 0.6692, 0.6685, 0.5408], ["Ga", 0.833, 0.0004, 0.5424], ["Ga", 0.6666, 0.1662, 0.5419], ["Ga", 0.8334, 0.5004, 0.5409], ["Ga", 0.001, 0.8336, 0.5412], ["Ga", 0.9982, 0.3314, 0.5415], ["N", 0.0, 0.5, 0.5279], ["N", 0.1667, 0.8333, 0.5279], ["N", 0.0, 0.0, 0.5279], ["N", 0.1667, 0.3333, 0.5279], ["N", 0.3333, 0.6667, 0.5279], ["N", 0.3333, 0.1667, 0.5279], ["N", 0.5, 0.5, 0.5279], ["N", 0.6667, 0.8333, 0.5279], ["N", 0.5, 0.0, 0.5279], ["N", 0.6667, 0.3333, 0.5279], ["N", 0.8333, 0.6667, 0.5279], ["N", 0.8333, 0.1667, 0.5279], ["Ga", 0.0, 0.5, 0.4862], ["Ga", 0.1667, 0.8333, 0.4862], ["Ga", 0.0, 0.0, 0.4862], ["Ga", 0.1667, 0.3333, 0.4862], ["Ga", 0.3333, 0.6667, 0.4862], ["Ga", 0.3333, 0.1667, 0.4862], ["Ga", 0.5, 0.5, 0.4862], ["Ga", 0.6667, 0.8333, 0.4862], ["Ga", 0.5, 0.0, 0.4862], ["Ga", 0.6667, 0.3333, 0.4862], ["Ga", 0.8333, 0.6667, 0.4862], ["Ga", 0.8333, 0.1667, 0.4862], ["N", 0.1667, 0.6667, 0.4726], ["N", 0.3333, 1.0, 0.4726], ["N", 0.1667, 0.1667, 0.4726], ["N", 0.3333, 0.5, 0.4726], ["N", 0.5, 0.8333, 0.4726], ["N", 0.5, 0.3333, 0.4726], ["N", 0.6667, 0.6667, 0.4726], ["N", 0.8333, 1.0, 0.4726], ["N", 0.6667, 0.1667, 0.4726], ["N", 0.8333, 0.5, 0.4726], ["N", 0.0, 0.8333, 0.4726], ["N", 1.0, 0.3333, 0.4726], ["Ga", 0.1667, 0.6667, 0.431], ["Ga", 0.3333, 1.0, 0.431], ["Ga", 0.1667, 0.1667, 0.431], ["Ga", 0.3333, 0.5, 0.431], ["Ga", 0.5, 0.8333, 0.431], ["Ga", 0.5, 0.3333, 0.431], ["Ga", 0.6667, 0.6667, 0.431], ["Ga", 0.8333, 1.0, 0.431], ["Ga", 0.6667, 0.1667, 0.431], ["Ga", 0.8333, 0.5, 0.431], ["Ga", 0.0, 0.8333, 0.431], ["Ga", 1.0, 0.3333, 0.431], ["N", 0.0, 0.5, 0.4174], ["N", 0.1667, 0.8333, 0.4174], ["N", 0.0, 0.0, 0.4174], ["N", 0.1667, 0.3333, 0.4174], ["N", 0.3333, 0.6667, 0.4174], ["N", 0.3333, 0.1667, 0.4174], ["N", 0.5, 0.5, 0.4174], ["N", 0.6667, 0.8333, 0.4174], ["N", 0.5, 0.0, 0.4174], ["N", 0.6667, 0.3333, 0.4174], ["N", 0.8333, 0.6667, 0.4174], ["N", 0.8333, 0.1667, 0.4174], ["Ga", 0.0, 0.5, 0.3758], ["Ga", 0.1667, 0.8333, 0.3758], ["Ga", 0.0, 0.0, 0.3758], ["Ga", 0.1667, 0.3333, 0.3758], ["Ga", 0.3333, 0.6667, 0.3758], ["Ga", 0.3333, 0.1667, 0.3758], ["Ga", 0.5, 0.5, 0.3758], ["Ga", 0.6667, 0.8333, 0.3758], ["Ga", 0.5, 0.0, 0.3758], ["Ga", 0.6667, 0.3333, 0.3758], ["Ga", 0.8333, 0.6667, 0.3758], ["Ga", 0.8333, 0.1667, 0.3758], ["N", 0.1667, 0.6667, 0.3621], ["N", 0.3333, 1.0, 0.3621], ["N", 0.1667, 0.1667, 0.3621], ["N", 0.3333, 0.5, 0.3621], ["N", 0.5, 0.8333, 0.3621], ["N", 0.5, 0.3333, 0.3621], ["N", 0.6667, 0.6667, 0.3621], ["N", 0.8333, 1.0, 0.3621], ["N", 0.6667, 0.1667, 0.3621], ["N", 0.8333, 0.5, 0.3621], ["N", 0.0, 0.8333, 0.3621], ["N", 1.0, 0.3333, 0.3621], ["H", 0.3333, 1.0, 0.3405], ["H", 0.1667, 0.1667, 0.3405], ["H", 0.3333, 0.5, 0.3405], ["H", 0.5, 0.8333, 0.3405], ["H", 0.6667, 0.6667, 0.3405], ["H", 0.6667, 0.1667, 0.3405], ["H", 0.8333, 0.5, 0.3405], ["H", 0.0, 0.8333, 0.3405], ["H", 1.0, 0.3333, 0.3405], ["Ga", 0.0032, 0.4994, 0.0012], ["Ga", 0.168, 0.8345, 0.0009], ["Ga", 0.0059, 0.0034, 0.998], ["Ga", 0.1645, 0.3317, 0.0011], ["Ga", 0.3346, 0.674, 0.9997], ["Ga", 0.3343, 0.1665, 0.0004], ["Ga", 0.4958, 0.4998, 0.002], ["Ga", 0.6716, 0.8332, 0.9984], ["Ga", 0.503, 0.0046, 0.0014], ["Ga", 0.6688, 0.3405, 0.9987], ["Ga", 0.8374, 0.6662, 0.0009], ["Ga", 0.8334, 0.1709, 0.0009], ["N", 0.1687, 0.6685, 0.0139], ["N", 0.3348, 0.9994, 0.0145], ["N", 0.1675, 0.1664, 0.014], ["N", 0.3285, 0.5039, 0.014], ["N", 0.506, 0.8357, 0.0129], ["N", 0.5012, 0.3348, 0.0135], ["N", 0.6696, 0.6669, 0.0135], ["N", 0.8361, 0.0023, 0.0116], ["N", 0.6694, 0.1747, 0.0138], ["N", 0.8364, 0.501, 0.0139], ["N", 0.0011, 0.8351, 0.0135], ["N", 0.9982, 0.3319, 0.0157], ["Ga", 0.1672, 0.6668, 0.0553], ["Ga", 0.3334, 1.0, 0.0554], ["Ga", 0.1664, 0.1662, 0.0551], ["Ga", 0.3317, 0.5005, 0.0553], ["Ga", 0.501, 0.8334, 0.0549], ["Ga", 0.5003, 0.333, 0.0551], ["Ga", 0.6674, 0.6671, 0.0551], ["Ga", 0.8341, 0.0003, 0.0543], ["Ga", 0.6675, 0.1686, 0.0552], ["Ga", 0.8335, 0.4996, 0.0552], ["Ga", 0.0003, 0.834, 0.055], ["Ga", 0.9997, 0.333, 0.056], ["N", 0.0, 0.5, 0.0688], ["N", 0.1667, 0.8333, 0.0688], ["N", 0.0, 0.0, 0.0688], ["N", 0.1667, 0.3333, 0.0688], ["N", 0.3333, 0.6667, 0.0688], ["N", 0.3333, 0.1667, 0.0688], ["N", 0.5, 0.5, 0.0688], ["N", 0.6667, 0.8333, 0.0688], ["N", 0.5, 0.0, 0.0688], ["N", 0.6667, 0.3333, 0.0688], ["N", 0.8333, 0.6667, 0.0688], ["N", 0.8333, 0.1667, 0.0688], ["Ga", 0.0, 0.5, 0.1105], ["Ga", 0.1667, 0.8333, 0.1105], ["Ga", 0.0, 0.0, 0.1105], ["Ga", 0.1667, 0.3333, 0.1105], ["Ga", 0.3333, 0.6667, 0.1105], ["Ga", 0.3333, 0.1667, 0.1105], ["Ga", 0.5, 0.5, 0.1105], ["Ga", 0.6667, 0.8333, 0.1105], ["Ga", 0.5, 0.0, 0.1105], ["Ga", 0.6667, 0.3333, 0.1105], ["Ga", 0.8333, 0.6667, 0.1105], ["Ga", 0.8333, 0.1667, 0.1105], ["N", 0.1667, 0.6667, 0.1241], ["N", 0.3333, 1.0, 0.1241], ["N", 0.1667, 0.1667, 0.1241], ["N", 0.3333, 0.5, 0.1241], ["N", 0.5, 0.8333, 0.1241], ["N", 0.5, 0.3333, 0.1241], ["N", 0.6667, 0.6667, 0.1241], ["N", 0.8333, 1.0, 0.1241], ["N", 0.6667, 0.1667, 0.1241], ["N", 0.8333, 0.5, 0.1241], ["N", 0.0, 0.8333, 0.1241], ["N", 1.0, 0.3333, 0.1241], ["Ga", 0.1667, 0.6667, 0.1657], ["Ga", 0.3333, 1.0, 0.1657], ["Ga", 0.1667, 0.1667, 0.1657], ["Ga", 0.3333, 0.5, 0.1657], ["Ga", 0.5, 0.8333, 0.1657], ["Ga", 0.5, 0.3333, 0.1657], ["Ga", 0.6667, 0.6667, 0.1657], ["Ga", 0.8333, 1.0, 0.1657], ["Ga", 0.6667, 0.1667, 0.1657], ["Ga", 0.8333, 0.5, 0.1657], ["Ga", 0.0, 0.8333, 0.1657], ["Ga", 1.0, 0.3333, 0.1657], ["N", 0.0, 0.5, 0.1793], ["N", 0.1667, 0.8333, 0.1793], ["N", 0.0, 0.0, 0.1793], ["N", 0.1667, 0.3333, 0.1793], ["N", 0.3333, 0.6667, 0.1793], ["N", 0.3333, 0.1667, 0.1793], ["N", 0.5, 0.5, 0.1793], ["N", 0.6667, 0.8333, 0.1793], ["N", 0.5, 0.0, 0.1793], ["N", 0.6667, 0.3333, 0.1793], ["N", 0.8333, 0.6667, 0.1793], ["N", 0.8333, 0.1667, 0.1793], ["Ga", 0.0, 0.5, 0.2209], ["Ga", 0.1667, 0.8333, 0.2209], ["Ga", 0.0, 0.0, 0.2209], ["Ga", 0.1667, 0.3333, 0.2209], ["Ga", 0.3333, 0.6667, 0.2209], ["Ga", 0.3333, 0.1667, 0.2209], ["Ga", 0.5, 0.5, 0.2209], ["Ga", 0.6667, 0.8333, 0.2209], ["Ga", 0.5, 0.0, 0.2209], ["Ga", 0.6667, 0.3333, 0.2209], ["Ga", 0.8333, 0.6667, 0.2209], ["Ga", 0.8333, 0.1667, 0.2209], ["N", 0.1667, 0.6667, 0.2345], ["N", 0.3333, 1.0, 0.2345], ["N", 0.1667, 0.1667, 0.2345], ["N", 0.3333, 0.5, 0.2345], ["N", 0.5, 0.8333, 0.2345], ["N", 0.5, 0.3333, 0.2345], ["N", 0.6667, 0.6667, 0.2345], ["N", 0.8333, 1.0, 0.2345], ["N", 0.6667, 0.1667, 0.2345], ["N", 0.8333, 0.5, 0.2345], ["N", 0.0, 0.8333, 0.2345], ["N", 1.0, 0.3333, 0.2345], ["H", 0.3333, 1.0, 0.2562], ["H", 0.1667, 0.1667, 0.2562], ["H", 0.3333, 0.5, 0.2562], ["H", 0.5, 0.8333, 0.2562], ["H", 0.6667, 0.6667, 0.2562], ["H", 0.6667, 0.1667, 0.2562], ["H", 0.8333, 0.5, 0.2562], ["H", 0.0, 0.8333, 0.2562], ["H", 1.0, 0.3333, 0.2562], ["O", 0.6544, 0.187, 0.6819], ["O", 0.3271, 0.167, 0.8149], ["O", 0.6613, 0.9666, 0.6775], ["Si", 0.9874, 0.0418, 0.6978], ["O", 0.0085, 0.0805, 0.8654], ["O", 0.4818, 0.357, 0.8784], ["Zr", 0.5077, 0.1593, 0.7176], ["Si", 0.269, 0.7963, 0.9399], ["O", 0.9327, 0.15, 0.698], ["Zr", 0.6554, 0.7871, 0.6738], ["O", 0.5229, 0.3671, 0.7212], ["O", 0.3312, 0.9413, 0.922], ["Si", 0.8713, 0.5175, 0.88], ["Si", 0.0272, 0.0087, 0.7619], ["O", 0.4607, 0.5086, 0.9649], ["O", 0.8817, 0.8659, 0.7659], ["O", 0.7738, 0.6119, 0.747], ["Si", 0.744, 0.5145, 0.9395], ["Zr", 0.9864, 0.8859, 0.8646], ["Zr", 0.3255, 0.0129, 0.8393], ["O", 0.3062, 0.9562, 0.736], ["O", 0.6084, 0.4149, 0.8102], ["O", 0.8669, 0.5215, 0.6808], ["Si", 0.9056, 0.1656, 0.787], ["O", 0.9816, 0.2955, 0.8097], ["Si", 0.3064, 0.0144, 0.768], ["O", 0.3608, 0.7317, 0.9579], ["O", 0.0045, 0.9671, 0.959], ["O", 0.6426, 0.5951, 0.69], ["O", 0.3274, 0.5078, 0.9125], ["O", 0.2948, 0.578, 0.8566], ["Zr", 0.856, 0.8168, 0.934], ["O", 0.1469, 0.9791, 0.774], ["Si", 0.3327, 0.7126, 0.8343], ["O", 0.7953, 0.1544, 0.6369], ["O", 0.5376, 0.7236, 0.8968], ["O", 0.1051, 0.8565, 0.8321], ["O", 0.9968, 0.4962, 0.6354], ["O", 0.1045, 0.7263, 0.7555], ["O", 0.2981, 0.4946, 0.7243], ["O", 0.1169, 0.0665, 0.6762], ["O", 0.0001, 0.498, 0.8706], ["O", 0.6582, 0.9196, 0.8569], ["O", 0.017, 0.4765, 0.9633], ["O", 0.832, 0.8186, 0.8354], ["Zr", 0.7306, 0.591, 0.8322], ["Zr", 0.7809, 0.1713, 0.7188], ["Si", 0.6664, 0.8819, 0.8891], ["O", 0.2735, 0.7274, 0.7162], ["O", 0.4628, 0.7496, 0.8146], ["O", 0.5902, 0.0455, 0.7311], ["Zr", 0.6727, 0.8471, 0.8195], ["O", 0.2802, 0.6351, 0.6338], ["Si", 0.181, 0.7972, 0.7252], ["O", 0.6808, 0.8107, 0.9586], ["O", 0.1122, 0.2953, 0.9641], ["O", 0.1862, 0.6194, 0.8143], ["O", 0.3684, 0.119, 0.6874], ["O", 0.6047, 0.2386, 0.906], ["O", 0.3321, 0.8376, 0.8504], ["O", 0.8381, 0.2038, 0.9602], ["Si", 0.2882, 0.6042, 0.7026], ["Zr", 0.4929, 0.6532, 0.9395], ["O", 0.1371, 0.3577, 0.6349], ["O", 0.3191, 0.9261, 0.7944], ["Zr", 0.6544, 0.1368, 0.9339], ["O", 0.3143, 0.1417, 0.9628], ["O", 0.6332, 0.7637, 0.634], ["O", 0.6707, 0.6759, 0.7937], ["O", 0.0859, 0.8029, 0.7005], ["Si", 0.1489, 0.499, 0.6469], ["O", 0.8714, 0.209, 0.757], ["Zr", 0.4369, 0.4667, 0.7016], ["O", 0.9539, 0.9291, 0.6332], ["Zr", 0.4307, 0.3245, 0.7921], ["O", 0.328, 0.3293, 0.6736], ["O", 0.7265, 0.3225, 0.7268], ["O", 0.0311, 0.1285, 0.7816], ["O", 0.1569, 0.5152, 0.681], ["O", 0.893, 0.6612, 0.7974], ["O", 0.8457, 0.651, 0.9607], ["Si", 0.655, 0.0842, 0.6565], ["O", 0.5117, 0.1513, 0.8541], ["O", 0.1697, 0.8215, 0.962], ["O", 0.8834, 0.6575, 0.8659], ["O", 0.8681, 0.648, 0.6353], ["O", 0.4421, 0.6604, 0.6869], ["Zr", 0.1516, 0.508, 0.8971], ["O", 0.7717, 0.0289, 0.7999], ["Si", 0.8522, 0.4995, 0.6473], ["Zr", 0.1703, 0.4104, 0.824], ["O", 0.8431, 0.5074, 0.9141], ["O", 0.184, 0.6709, 0.9172], ["O", 0.1571, 0.8355, 0.6358], ["O", 0.5768, 0.6132, 0.8474], ["O", 0.6802, 0.3722, 0.9587], ["O", 0.8047, 0.8693, 0.8962], ["O", 0.6612, 0.9921, 0.9112], ["Zr", 0.7372, 0.4989, 0.7132], ["O", 0.056, 0.0492, 0.729], ["O", 0.6632, 0.5901, 0.9245], ["O", 0.4239, 0.176, 0.7622], ["O", 0.305, 0.1523, 0.6345], ["O", 0.7273, 0.4081, 0.8626], ["O", 0.7116, 0.3739, 0.6345], ["Zr", 0.1085, 0.745, 0.798], ["O", 0.0068, 0.3395, 0.9168], ["O", 0.2203, 0.0603, 0.8689], ["O", 0.1924, 0.1815, 0.9108], ["O", 0.5317, 0.0349, 0.9636], ["O", 0.5175, 0.0151, 0.6366], ["O", 0.8669, 0.8822, 0.6891], ["Si", 0.8044, 0.7039, 0.7748], ["Zr", 0.2033, 0.0267, 0.9323], ["Si", 0.1656, 0.1727, 0.8772], ["O", 0.3061, 0.4098, 0.8], ["Si", 0.0003, 0.3319, 0.951], ["O", 0.2268, 0.3303, 0.8621], ["Zr", 0.0194, 0.8365, 0.6599], ["Si", 0.2843, 0.1682, 0.6672], ["O", 0.0232, 0.8622, 0.909], ["Zr", 0.4371, 0.5087, 0.877], ["Si", 0.575, 0.2811, 0.8753]]}, "definitions": "The barrier for holes is the channel's valence edge less the insulator's, and that for electrons is the insulator's conduction edge less the channel's. By our own rule, the glass's valence edge passes over one filled level for every 20 anions, which in oxides usually puts it 0.2 to 0.7 eV under the highest, and with nitrogen can put it further. Its conduction edge passes over up to as many empty levels that are spread over fewer than ten atoms.", "run_times": ["r²SCAN and HSE06 on the channel's crystal (4 atoms): 11 s on 16 vCPUs (Intel Xeon).", "melt, quench and vibrations of the glass with PET-MAD, 6 runs (108 atoms): 3,154 to 3,234 s each on 4 vCPUs (AMD EPYC).", "r²SCAN relaxation of the glass in the DFT code, 6 runs (108 atoms): 109 to 678 s each on 16 vCPUs (AMD EPYC, Intel Xeon).", "levels of the glass in the DFT code, once with HSE06 and twice with dielectric-dependent PBE0, 6 runs (108 atoms): 219 to 726 s each on 16 vCPUs (AMD EPYC, Intel Xeon).", "melt and quench of the insulator on the channel with PET-MAD, 10 runs (291 atoms): 801 to 1,720 s each on 16 vCPUs (AMD EPYC, Intel Xeon).", "r²SCAN relaxation of the stack in the DFT code, 10 runs (381 atoms): 300 to 501 s each on 16 vCPUs (AMD EPYC, Intel Xeon)."]}